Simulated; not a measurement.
{"formula": "Ru2GeAs", "space_group": "Pmc2_1", "property": "Bader charges", "method": {"name": "r²SCAN, with Bader's analysis of the density", "program": "our DFT code", "known_error": "In our tests on over 100 crystals, our DFT code's and VASP's mean charges of an element differed by 0.01 e in the median, and by about 0.3 e at most, in perchlorates, where our DFT code's match a calculation with all the electrons."}, "notes": ["Sites are numbered by element in the order of the structure's list, and are given only where an element's atoms differ by 0.05 e or more.", "A Bader charge is not an oxidation state: in a salt it's usually smaller, and in an alloy it also counts how the atoms share the space.", "Our own script averages the atoms' charges, and gives any maximum of the density on a bond between two like atoms of a non-metal or metalloid to those atoms.", "Electrons between the atoms, as in an electride, count as an atom's unless the density has a maximum there."], "values": {"mean_charges_e": {"Ru": -0.12, "Ge": 0.31, "As": -0.07}, "charges_of_unlike_sites_e": {"Ru1": -0.06, "Ru2": -0.18}, "mean_basin_volumes_Å3": {"Ru": 15.5, "Ge": 13.2, "As": 15.0}}, "structure": {"cell": {"a": 3.116, "b": 6.486, "c": 5.867}, "sites": [["Ru", "2a", 0, 0.0459, 0], ["Ru", "2b", 0.5, 0.4544, 0.0062], ["Ge", "2a", 0, 0.3099, 0.3036], ["As", "2b", 0.5, 0.1938, 0.6954]], "relaxed_in": "r²SCAN", "starting_structure": "a calculated one from the Open Quantum Materials Database"}, "ground_state": {"method": "r²SCAN", "program": "our DFT code", "energy_above_hull_meV_per_atom": 18, "magnetic_order": "none"}, "run_times": {"this_property": ["Our DFT code, r²SCAN single point with Bader charges (8 atoms, 728 k-points): 47 s on 4 vCPUs (AMD EPYC)."]}}